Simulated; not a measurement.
{"material": "amorphous Si₆₅H₂₂N₇C₆ at 2.010 g/cm³", "nominal_atomic_percent": {"C": 6.0, "H": 22.0, "N": 7.0, "Si": 65.0}, "how_its_cells_were_made": "Learned potentials (NEPs) cooled 6 melts of about 117 atoms (starting temperature 2300 to 2600 K) at 5 to 20 K/ps, at the stated density. Of several coolings of each, the amorphous one of lowest energy was annealed by the learned potential PET-MAD. The amorphous ones were 5 from NEP89 and 1 from the NEP fitted to PBEsol. VASP, in r²SCAN+rVV10 without spin, then relaxed each glass's atoms at 0 K. Springs hindered gas molecules from forming while it was hot. The density is an input. So fast a quench leaves far more dangling bonds than a real film has, and the composition may really crystallise or unmix.", "caution": "Some of these results are doubtful; see the notes after them.", "remarks": ["Some of these results are doubtful; see the notes after them."], "cells": 6, "density": {"method": "It's an input.", "g_per_cm3": 2.01}, "pressure": {"method": "The static pressure at that density, in r²SCAN+rVV10 by our DFT code.", "known_error": "It was within 1.5 GPa of VASP's in 19 films. It depends on the quench, and isn't a prediction of a deposited film's stress.", "gpa": -0.8}, "thermal_conductivity": {"method": "Calculated by the harmonic theory of Allen and Feldman, in r²SCAN+rVV10 without spin, by our plane-wave PAW DFT code. That relaxed each cell's atoms again at its volume, to 0.003 eV/Å, and found its force constants by perturbation theory, at 500 eV and the k-point (¼, ¼, ¼). They were interpolated to 4×4×4 wavevectors, with the long-ranged forces of the Born charges. Those forces are left out in cells 2, 3 and 5, where the filled and empty levels at that k-point, which may be a defect's, lie within 0.5 eV, and the levels there are smeared by 0.05 eV. A mode's diffusivity sums its couplings to the others by the heat flux, and we gave that sum's delta function a Gaussian's standard deviation of 1.1 to 1.2 meV, which is four spacings of the lower half of the modes. The modes have Bose–Einstein statistics, and the structure is frozen at every temperature. Anharmonicity, the long free paths of sound waves, any electrons' heat and a film's interfaces are left out.", "known_error": "It failed its check, and can read far too low. For 17 films of silicon nitride, silicon and carbon at room temperature, it gave a median 0.7 of the measured value, and 0.4 to 1.0 for eight in ten. It told them apart no better than one constant does. Hydrogenated silicon came out at a third of the measured value, and a bulk diamond-like carbon at under a tenth. Three carbon films read 0.8 to 1.5 at room temperature, and 0.4 to 0.9 at 100 K.", "numerical_tests": "In tests on ten networks' cells, more k-points moved the value at 300 K by 1% or less, and the Born charges' forces by up to 3%. Twice the atoms raised silicon's by 11%. VASP's force constants, with our own sum, agreed within about 1% in one cell.", "cautions": ["Some of these results are doubtful; see the notes after them."], "at_300_k_w_per_m_k": 0.528, "its_standard_error_over_the_cells": 0.008, "by_cell_at_300_k_w_per_m_k": {"1": 0.51, "2": 0.551, "3": 0.518, "4": 0.531, "5": 0.507, "6": 0.548}, "thermal_diffusivity_at_300_k_mm2_per_s": 0.323, "by_temperature_w_per_m_k": {"100 K": 0.318, "150 K": 0.415, "200 K": 0.472, "250 K": 0.506, "300 K": 0.528, "400 K": 0.552, "500 K": 0.565, "600 K": 0.572}, "notes_on_the_results": {"cautions": ["In cells 1, 2 and 6, halving or doubling the Gaussian changes the value at 100 K by 10 to 12%."]}}, "minimum_thermal_conductivity": {"method": "Cahill and Pohl's formula, for comparison, with the speeds of sound from Voigt's averages of VASP's r²SCAN+rVV10 elastic constants. For those a learned potential proposed how the ions follow a strain.", "known_error": "For 17 films, the value at 300 K was a median 0.75 of the measured one, and 0.55 to 1.5 for eight in ten. It told them apart no better than one constant does.", "longitudinal_and_transverse_speeds_km_per_s": [6.83, 4.07], "at_300_k_w_per_m_k": 1.1, "at_high_temperature_w_per_m_k": 1.3}, "thermodynamics": {"method": "Our harmonic sums over the same r²SCAN+rVV10 modes of our DFT code, at constant volume.", "known_error": "They weren't checked against measurements. They leave out anharmonicity, expansion, the glass transition and the configurational entropy.", "heat_capacity_j_per_g_k": {"100 K": 0.32, "150 K": 0.497, "200 K": 0.635, "250 K": 0.737, "300 K": 0.814, "400 K": 0.918, "500 K": 0.984, "600 K": 1.03}, "vibrational_entropy_at_300_k_j_per_k_and_mole_of_atoms": 16.5, "zero_point_energy_mev_per_atom": 111.0}, "vibrations": {"method": "Our sums over the same harmonic r²SCAN+rVV10 modes and Allen–Feldman diffusivities of our DFT code, with the cells pooled. A participation ratio is 1 where all atoms share a mode's energy equally.", "known_error": "They weren't checked against measurements. In four cells of various glasses, VASP's wavenumbers agreed within about 5 cm⁻¹ (root mean square). So small a cell describes the lowest band poorly, and overstates a localised mode's participation ratio.", "columns": ["per cent of the modes", "their mean diffusivity in mm²/s", "per cent of the conductivity at 300 K", "their mean participation ratio at Γ", "per cent of the infrared intensity at Γ, by the Born charges of cells 1, 4 and 6"], "by_wavenumber_per_cm": {"0 to 200": [24.5, 0.55, 61.5, 0.38, 2.1], "200 to 400": [25.0, 0.309, 30.8, 0.35, 4.6], "400 to 600": [24.4, 0.091, 7.1, 0.21, 11.7], "600 to 800": [8.1, 0.028, 0.5, 0.06, 36.9], "800 to 1000": [5.1, 0.017, 0.1, 0.05, 28.4], "1000 to 1200": [1.2, 0.002, 0.0, 0.03, 0.7], "1200 to 1400": [2.4, 0.004, 0.0, 0.05, 0.7], "1400 to 1600": [1.9, 0.005, 0.0, 0.05, 0.4], "1600 to 1800": [0.1, 0.005, 0.0, 0.01, 3.4], "2000 to 2200": [2.8, 0.002, 0.0, 0.01, 7.8], "2200 to 2400": [0.3, 0.0, 0.0, 0.01, 0.4], "2800 to 3000": [1.0, 0.001, 0.0, 0.02, 0.5], "3000 to 3200": [2.9, 0.001, 0.0, 0.02, 0.8], "3400 to 3600": [0.1, 0.0, 0.0, 0.01, 0.1]}}, "dielectric_response": {"method": "Perturbation theory in r²SCAN+rVV10 by our DFT code, on a shifted 2×2×2 mesh, with the ions' part from the harmonic modes at Γ. One soft mode can dominate that part in a cell, so these are medians over cells 1, 4 and 6.", "known_error": "These weren't checked against measurements, and defect levels in a quenched cell's gap can inflate them. In 16 cells the electronic constant was a median 7% above that of a method in VASP, and the static one 11%.", "electronic_dielectric_constant": 11.0, "static_dielectric_constant": 12.5, "mean_born_charges_e": {"C": -0.54, "H": -0.26, "N": -3.13, "Si": 0.48}}, "notes_on_the_results": {"caution": ["Some or all of this glass's cells have partly unmixed, into domains about as wide as a cell. So the values can depend on the cell's size, and needn't be a uniform glass's."], "remarks": ["The cells together hold free molecules, which a real film might lose: 9 CH4."]}, "run_times": ["r²SCAN+rVV10 relaxation, perturbation theory with a field and Allen–Feldman sums in our DFT code, 3 runs (117 atoms): 1,823 to 2,210 s each on 16 vCPUs (AMD EPYC).", "r²SCAN+rVV10 relaxation, perturbation theory and Allen–Feldman sums in our DFT code, 3 runs (117 to 118 atoms): 1,756 to 1,954 s each on 16 vCPUs (AMD EPYC)."]}